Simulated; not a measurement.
{"series": "cyclo[CCCHCHCHCH]*, on the clean faces of conductors", "what_changes": "the face", "about": "These values are gathered from the members' own records, and the series may have further members that aren't given here. A pair of members is compared in the methods that have both. The methods disagree on it if two put it in opposite orders, each by more than any stated margin, and it's otherwise too close to tell if one is within that margin. Signs are counted likewise. A percentage is null where the mean size is within the margin. Agreement between methods doesn't show that they're right.", "quantities": [{"quantity": "the energy of 6 CH4(g) → cyclo[CCCHCHCHCH]* + 10 H2(g), in eV", "methods_and_checks": ["Plane-wave PAW DFT. rev-vdW-DF2 made the structures and vibrations, from starts that learned potentials proposed, and r²SCAN+rVV10, optB88-vdW and RPBE are single points on those structures. optB88-vdW is close kin to rev-vdW-DF2, so their agreement shows little, and RPBE has no dispersion, so it binds large fragments too weakly. A star marks what is adsorbed. Each fragment is alone in its cell on a clean face, where a film that grows is crowded and rough. Energies are electronic, with no zero-point energy unless they say so. Against 9 binding energies of H, O and small molecules on Ru, Rh and Ir, derived from measurements, the mean absolute error was 0.33 eV (29% of the mean size) in rev-vdW-DF2, 0.49 (43%) in r²SCAN+rVV10, 0.33 (29%) in optB88-vdW and 0.29 (25%) in RPBE. In rev-vdW-DF2, all of them were too strong. RPBE's error is mostly that of NH₃ and two alkanes, which it binds too weakly or not at all. In rev-vdW-DF2, 7 differences between them of over 0.2 eV (0.61 on average) were 25% off, and 100% had the right sign. So rev-vdW-DF2 missed our pass mark (0.2 eV and 25%, with differences under 50% off and 85% right in sign). Trends between faces are barely tested. No measured case had a halogen, a precursor or a large ligand, or was on Mo or a compound."], "members": [{"member": "Al₃Ti(110)", "rev-vdW-DF2": 6.84, "r²SCAN+rVV10": 7.88, "optB88-vdW": 6.68, "RPBE": 8.48}, {"member": "C54-TiSi₂(111)", "rev-vdW-DF2": 6.3, "r²SCAN+rVV10": 7.25, "optB88-vdW": 6.18, "RPBE": 7.88}, {"member": "C54-TiSi₂(131)", "rev-vdW-DF2": 5.69, "r²SCAN+rVV10": 6.59, "optB88-vdW": 5.64, "RPBE": 7.7}, {"member": "CsCl-type RuSi(110)", "rev-vdW-DF2": 6.98, "r²SCAN+rVV10": 7.93, "optB88-vdW": 6.91, "RPBE": 8.59}, {"member": "Ir(100)", "rev-vdW-DF2": 4.9, "r²SCAN+rVV10": 5.51, "optB88-vdW": 4.97, "RPBE": 6.88}, {"member": "Ir(111)", "rev-vdW-DF2": 5.9, "r²SCAN+rVV10": 6.61, "optB88-vdW": 5.89, "RPBE": 7.6}, {"member": "Ir(211)", "rev-vdW-DF2": 5.37, "r²SCAN+rVV10": 5.93, "optB88-vdW": 5.51, "RPBE": 7.42}, {"member": "Mo(110)", "rev-vdW-DF2": 5.04, "r²SCAN+rVV10": 5.79, "optB88-vdW": 5.02, "RPBE": 6.68}, {"member": "Mo(111)", "rev-vdW-DF2": 5.0, "r²SCAN+rVV10": 5.69, "optB88-vdW": 5.15, "RPBE": 7.08}, {"member": "Mo(321)", "rev-vdW-DF2": 4.64, "r²SCAN+rVV10": 5.36, "optB88-vdW": 4.8, "RPBE": 6.81}, {"member": "Mo₃Si(110)", "rev-vdW-DF2": 6.59, "r²SCAN+rVV10": 7.57, "optB88-vdW": 6.5, "RPBE": 8.15}, {"member": "Mo₅Si₃(110)", "rev-vdW-DF2": 6.08, "r²SCAN+rVV10": 6.92, "optB88-vdW": 5.97, "RPBE": 7.64}, {"member": "Pt(111)", "rev-vdW-DF2": 6.17, "r²SCAN+rVV10": 6.85, "optB88-vdW": 6.16, "RPBE": 7.91}, {"member": "Rh(100)", "rev-vdW-DF2": 5.35, "r²SCAN+rVV10": 5.99, "optB88-vdW": 5.37, "RPBE": 7.34}, {"member": "Rh(111)", "rev-vdW-DF2": 6.02, "r²SCAN+rVV10": 6.76, "optB88-vdW": 5.99, "RPBE": 7.72}, {"member": "Rh(211)", "rev-vdW-DF2": 5.3, "r²SCAN+rVV10": 5.95, "optB88-vdW": 5.44, "RPBE": 7.54}, {"member": "Ru(0001)", "rev-vdW-DF2": 5.86, "r²SCAN+rVV10": 6.65, "optB88-vdW": 5.83, "RPBE": 7.55}, {"member": "Ru(10-11)", "rev-vdW-DF2": 4.75, "r²SCAN+rVV10": 5.41, "optB88-vdW": 4.9, "RPBE": 6.99}, {"member": "Ru(10-15)", "rev-vdW-DF2": 4.91, "r²SCAN+rVV10": 5.63, "optB88-vdW": 5.07, "RPBE": 7.18}, {"member": "RuAl(100)", "rev-vdW-DF2": 6.62, "r²SCAN+rVV10": 7.78, "optB88-vdW": 6.38, "RPBE": 7.76}, {"member": "TiSi(210)", "rev-vdW-DF2": 6.7, "r²SCAN+rVV10": 7.68, "optB88-vdW": 6.65, "RPBE": 8.41}, {"member": "Ti₅Si₃(0001)", "note": "It has no spin in r²SCAN+rVV10, which would make the slab a stronger magnet. Its energy includes rev-vdW-DF2's change with spin less the clean slab's, of -0.01 eV. It had the program's warning on its electronic state: unconfirmed state.", "rev-vdW-DF2": 4.84, "r²SCAN+rVV10": 5.7, "optB88-vdW": 4.82, "RPBE": 6.64}, {"member": "tetragonal WSi₂(112)", "rev-vdW-DF2": 6.39, "r²SCAN+rVV10": 7.24, "optB88-vdW": 6.25, "RPBE": 7.74}, {"member": "β-Mo₂N(001)", "rev-vdW-DF2": 5.13, "r²SCAN+rVV10": 5.92, "optB88-vdW": 5.1, "RPBE": 7.15}], "agreement": {"margin": 0.05, "all methods but RPBE": {"on_each_member's_sign": {"agree": 24, "disagree": 0}, "on_each_pair's_order": {"agree": 249, "disagree": 8, "too_close_to_tell": 19}}, "all methods": {"on_each_member's_sign": {"agree": 24, "disagree": 0}, "on_each_pair's_order": {"agree": 232, "disagree": 24, "too_close_to_tell": 20}}, "r²SCAN+rVV10 against rev-vdW-DF2": {"on_each_member's_sign": {"agree": 24, "disagree": 0}, "on_each_pair's_order": {"agree": 258, "disagree": 4, "too_close_to_tell": 14}, "mean_difference": 0.801, "mean_absolute_difference_as_percent_of_the_mean_size": 14.0, "mean_absolute_difference_in_changes_between_members_as_percent_of_their_mean_size": 20.1}, "optB88-vdW against rev-vdW-DF2": {"on_each_member's_sign": {"agree": 24, "disagree": 0}, "on_each_pair's_order": {"agree": 261, "disagree": 1, "too_close_to_tell": 14}, "mean_difference": -0.00792, "mean_absolute_difference_as_percent_of_the_mean_size": 1.6, "mean_absolute_difference_in_changes_between_members_as_percent_of_their_mean_size": 14.8}, "RPBE against rev-vdW-DF2": {"on_each_member's_sign": {"agree": 24, "disagree": 0}, "on_each_pair's_order": {"agree": 243, "disagree": 17, "too_close_to_tell": 16}, "mean_difference": 1.81, "mean_absolute_difference_as_percent_of_the_mean_size": 31.6, "mean_absolute_difference_in_changes_between_members_as_percent_of_their_mean_size": 38.7}}}]}